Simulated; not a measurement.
{"formula": "BaHgSnS4", "space_group": "Ama2", "property": "Raman spectrum", "method": {"name": "harmonic modes at Γ, from force constants by displacements in r²SCAN+rVV10, and Born charges and Raman tensors by perturbation theory in r²SCAN, with Placzek's formula for a powder's areas at 532 nm and 300 K, off resonance", "program": "The DFT code, with our own scripts for the modes, their symmetries and their areas", "known_error": "In our tests on 40 insulators, half of 110 measured Raman lines were met within 1.4%, and nine in ten within 7%; the line of largest area was the one that is measured strongest in 8 of 10 crystals (whose spectra we took from memory), and no efficiency was set against a measured one."}, "notes": ["Strongest means of largest area. Widths aren't calculated, and a narrow line may stand taller.", "Only a few kinds of bond are examined in naming a mode's motion, so it may also stretch others.", "Stability away from Γ wasn't calculated.", "The values leave out spin–orbit coupling.", "The remaining notes are on the crystal's structure and ground state.", "A measured crystal that otherwise matches it is reported with a distortion to a lower symmetry, which the calculated one lacks.", "The gap in r²SCAN+rVV10 is typically 20 to 30% too narrow, by our tests."], "caution": "Some of these results are doubtful; see the notes after them.", "values": {"lines_allowed_by_symmetry": 39, "strongest_line_cm-1": 340, "strongest_line_percent_of_area": 31, "strongest_line_efficiency_1e-9_per_cm_per_sr": 1600, "total_efficiency_1e-9_per_cm_per_sr": 5100, "lines": [{"frequency_cm-1": 5, "symmetry": "B1", "area_percent_of_strongest": null, "kinetic_energy_and_motion": "Hg 62%, Sn 19%"}, {"frequency_cm-1": 16, "symmetry": "A2", "area_percent_of_strongest": null, "kinetic_energy_and_motion": "Hg 94%"}, {"frequency_cm-1": 32, "symmetry": "A1", "area_percent_of_strongest": null, "kinetic_energy_and_motion": "Hg 88%"}, {"frequency_cm-1": 43, "symmetry": "B2", "area_percent_of_strongest": null, "kinetic_energy_and_motion": "Hg 72%"}, {"frequency_cm-1": 45, "symmetry": "B2", "area_percent_of_strongest": null, "kinetic_energy_and_motion": "Hg 43%, Sn 31%, S 22%"}, {"frequency_cm-1": 48, "symmetry": "A2", "area_percent_of_strongest": null, "kinetic_energy_and_motion": "Ba 87%"}, {"frequency_cm-1": 58, "symmetry": "B1", "area_percent_of_strongest": 2, "kinetic_energy_and_motion": "Ba 84%"}, {"frequency_cm-1": 65, "symmetry": "A2", "area_percent_of_strongest": "<1", "kinetic_energy_and_motion": "Sn 73%, S 24%"}, {"frequency_cm-1": 68, "symmetry": "A1", "area_percent_of_strongest": 4, "kinetic_energy_and_motion": "Sn 58%, S 30%"}, {"frequency_cm-1": 74, "symmetry": "A1", "area_percent_of_strongest": "<1", "kinetic_energy_and_motion": "Ba 68%, Hg 22%"}, {"frequency_cm-1": 88, "symmetry": "B2", "area_percent_of_strongest": "<1", "kinetic_energy_and_motion": "Ba 52%, Sn 26%, S 16%"}, {"frequency_cm-1": 91, "symmetry": "B1", "area_percent_of_strongest": 1, "kinetic_energy_and_motion": "Ba 56%, Sn 31%"}, {"frequency_cm-1": 107, "symmetry": "B2", "area_percent_of_strongest": 4, "kinetic_energy_and_motion": "Ba 65%, Sn 19%"}, {"frequency_cm-1": 120, "symmetry": "A1", "area_percent_of_strongest": 5, "kinetic_energy_and_motion": "Sn 42%, Hg 33%, S 23%"}, {"frequency_cm-1": 127, "symmetry": "B2", "area_percent_of_strongest": 2, "kinetic_energy_and_motion": "Ba 31%, Sn 29%, Hg 24%"}, {"frequency_cm-1": 151, "symmetry": "B1", "area_percent_of_strongest": 1, "kinetic_energy_and_motion": "S 99%"}, {"frequency_cm-1": 157, "symmetry": "A1", "area_percent_of_strongest": 12, "kinetic_energy_and_motion": "S 81%, Sn 16%; stretches Hg–S"}, {"frequency_cm-1": 158, "symmetry": "B2", "area_percent_of_strongest": 7, "kinetic_energy_and_motion": "S 80%, Sn 16%; stretches Hg–S"}, {"frequency_cm-1": 159, "symmetry": "A2", "area_percent_of_strongest": 3, "kinetic_energy_and_motion": "S 96%"}, {"frequency_cm-1": 161, "symmetry": "A2", "area_percent_of_strongest": "<1", "kinetic_energy_and_motion": "S 92%"}, {"frequency_cm-1": 167, "symmetry": "B1", "area_percent_of_strongest": 9, "kinetic_energy_and_motion": "S 86%"}, {"frequency_cm-1": 176, "symmetry": "B1", "area_percent_of_strongest": 16, "kinetic_energy_and_motion": "S 90%"}, {"frequency_cm-1": 180, "symmetry": "A2", "area_percent_of_strongest": 2, "kinetic_energy_and_motion": "S 97%"}, {"frequency_cm-1": 184, "symmetry": "A1", "area_percent_of_strongest": 4, "kinetic_energy_and_motion": "S 90%"}, {"frequency_cm-1": 184, "symmetry": "B2", "area_percent_of_strongest": 5, "kinetic_energy_and_motion": "S 88%"}, {"frequency_cm-1": 196, "symmetry": "B1", "area_percent_of_strongest": 3, "kinetic_energy_and_motion": "S 87%"}, {"frequency_cm-1": 198, "symmetry": "A2", "area_percent_of_strongest": 1, "kinetic_energy_and_motion": "S 98%"}, {"frequency_cm-1": 216, "symmetry": "A1", "area_percent_of_strongest": 9, "kinetic_energy_and_motion": "S 88%; stretches Hg–S"}, {"frequency_cm-1": 222, "symmetry": "B2", "area_percent_of_strongest": 3, "kinetic_energy_and_motion": "S 89%; stretches Hg–S"}, {"frequency_cm-1": 290, "symmetry": "A1", "area_percent_of_strongest": 47, "kinetic_energy_and_motion": "S 88%; stretches Hg–S"}, {"frequency_cm-1": 290, "symmetry": "B2", "area_percent_of_strongest": 21, "kinetic_energy_and_motion": "S 88%; stretches Hg–S"}, {"frequency_cm-1": 319, "symmetry": "A1", "area_percent_of_strongest": 5, "kinetic_energy_and_motion": "S 86%; stretches Sn–S"}, {"frequency_cm-1": 320, "symmetry": "B2", "area_percent_of_strongest": 5, "kinetic_energy_and_motion": "S 86%; stretches Sn–S"}, {"frequency_cm-1": 334, "symmetry": "B1", "area_percent_of_strongest": 10, "kinetic_energy_and_motion": "S 81%, Sn 19%; stretches Sn–S"}, {"frequency_cm-1": 340, "symmetry": "A1", "area_percent_of_strongest": 100, "kinetic_energy_and_motion": "S 97%; stretches Sn–S"}, {"frequency_cm-1": 342, "symmetry": "B2", "area_percent_of_strongest": 7, "kinetic_energy_and_motion": "S 96%; stretches Sn–S"}, {"frequency_cm-1": 347, "symmetry": "A2", "area_percent_of_strongest": "<1", "kinetic_energy_and_motion": "S 78%, Sn 21%; stretches Sn–S"}, {"frequency_cm-1": 381, "symmetry": "B2", "area_percent_of_strongest": 12, "kinetic_energy_and_motion": "S 79%, Sn 21%; stretches Sn–S"}, {"frequency_cm-1": 383, "symmetry": "A1", "area_percent_of_strongest": 16, "kinetic_energy_and_motion": "S 80%, Sn 20%; stretches Sn–S"}], "optical_modes_by_where_symmetry_allows_them": {"Raman": "8A2", "Raman and infrared": "11A1 + 8B1 + 12B2"}, "mean_electronic_permittivity": 5.37}, "structure": {"cell": {"a": 10.829, "b": 10.831, "c": 6.663}, "sites": [["Ba", "4a", 0, 0, 0], ["Hg", "4b", 0.25, 0.1749, 0.45], ["Sn", "4b", 0.25, 0.2875, 0.9853], ["S", "4b", 0.25, 0.0959, 0.7913], ["S", "4b", 0.25, 0.4477, 0.747], ["S", "8c", 0.079, 0.2658, 0.2151]], "relaxed_in": "r²SCAN+rVV10", "starting_structure": "a calculated one from the Materials Project"}, "ground_state": {"method": "r²SCAN+rVV10", "program": "dft", "energy_above_hull_meV_per_atom": 4, "magnetic_order": "none"}, "notes_on_the_results": {"notes": ["Its lines under 50 cm⁻¹ aren't counted among the strongest, in the shares or in the efficiencies. They lie close to the laser's own line, and their areas go nearly as the inverse square of an unsure frequency. As calculated, and in percent of the strongest line above 50 cm⁻¹, those areas are 226 at 5, 25 at 16, 11 at 32, under 1 at 43, under 1 at 45 and under 1 at 48 cm⁻¹.", "In the vibration at 340 cm⁻¹, with the largest move of an atom taken as 0.1 Å, the first-order changes of length include +0.02 to +0.10 Å for Sn–S (2.35 to 2.44 Å long, and changing most at 2.41), −0.04 to +0.04 Å for Hg–S (2.43 to 2.81 Å long, and changing most at 2.43) and −0.05 to +0.01 Å for Ba–S (3.22 to 3.33 Å long, and changing most at 3.28).", "For the three strongest lines above 50 cm⁻¹, the sites with at least 15% of the kinetic energy are: S3 (69%) and S2 (21%) in the A1 line at 340 cm⁻¹; S1 (85%) in the A1 line at 290 cm⁻¹; S1 (86%) in the B2 line at 290 cm⁻¹. An element's sites are numbered in the structure's order.", "With a least direct gap of only 2.31 eV in r²SCAN+rVV10, the Raman strengths are rough, and in our test a gap of 1.2 eV gave ZnO the wrong strongest line. They grow fast as a gap narrows, so any error in the gap shows in them, and a laser of 2.33 eV that is near the real gap, or above it, gives other strengths, by resonance.", "The lowest frequency is too near zero to tell whether the crystal would distort, since for such a vibration a real one under 20 cm⁻¹ can't be told from an imaginary one.", "The polar mode at 5 cm⁻¹ is so soft that a small error in the forces would move it far.", "Polar modes are given at their transverse frequencies, with only the Raman area that is scattered within about 15 cm⁻¹ of those. Their longitudinal and oblique waves scatter at other frequencies, up to 394 cm⁻¹, and are left out of the lines, the total and the shares."]}, "run_times": {"this_property": ["r²SCAN+rVV10 finite-difference Γ-point phonons with their ground state (14 atoms, 48 k-points): 2.0 min on 16 vCPUs (AMD EPYC).", "r²SCAN DFPT permittivity and Born charges with their ground state (14 atoms, 48 k-points, further k-points of its own for the field's response): 34 s on 16 vCPUs (AMD EPYC).", "r²SCAN DFPT Raman tensors and χ⁽²⁾ with their ground state (14 atoms, 48 k-points, 75-point k-mesh for the density and further k-points of its own for the field's response): 1.9 min on 16 vCPUs (AMD EPYC).", "Together these used 71 vCPU-minutes."]}}